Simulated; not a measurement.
{"what": "Modifying a surface, as before an etch: added I, on bare TiN(100)", "coverage": "8 I atoms in the cell, which is 11.2 per nm², or 1 for each (1×1) cell of the unreconstructed face", "series": "The coverage changes, through 1, 2, 4, 6 and 8 in the cell.", "method": "Plane-wave PAW DFT in our DFT code, with a smooth cutoff centred on 570 eV, a shifted 4×4 mesh, a dipole correction, and Gaussian smearing of 0.2 eV, extrapolated to zero. Slabs and gases were relaxed in r²SCAN+rVV10. RPBE and rev-vdW-DF2 are single points on the r²SCAN+rVV10 structures and lattice, and of those only rev-vdW-DF2 has dispersion. The cell keeps the untreated lattice, so a modified layer can be strained. Energies have no zero-point, thermal or spin–orbit terms, and none is a barrier. Each slab's energy had a search for lower electronic states, spin-polarised ones included. Each gas is the lowest of a few shapes, in each functional's own lowest spin, which needn't be the measured ground state.", "starting_surface": "Ti₃₂N₃₂, over 71.4 Å². The slab was cut from the bulk crystal, with 4 atomic layers. The lowest 2 are held at the bulk's places.", "search": "Basin hopping with short anneals, on the learned potentials PET-MAD-XS and PET-MAD-S (1.6), which have no spin, tried 10,891 structures, with the added atoms on the surface, in its bonds and beneath it. From the lowest, 400 more were tried on another learned potential. In at least one round the lowest there didn't count, as part of its layer had come off or stood too high. The lowest structures on like materials and with other added elements were also tried here, first on a learned potential. The surface's own atoms could move, but none was added or lost. A structure didn't count if a molecule had come off, if two like added atoms had bonded, if one lay among the held atoms, or if it stood over 6 Å above the starting top. As that limit had refused lower structures here, a last search of 1,795 more, and then on the other potential, allowed 9 Å. DFT calculated 14 of them and relaxed 9, with PET-MAD-S choosing the optimiser's steps. DFT ranked them without spin, apart from the few that had a search for lower states, and then tried 10 of the others again with spin. The lowest in this cell needn't be the real surface's form, nor one that it can reach.", "known_errors": "This surface's values haven't been checked against measurements. On elemental metals, r²SCAN+rVV10 overbound 14 measured adatoms by a mean 12% of their bonds (0.41 eV), and RPBE erred by 5%. Against nine measured enthalpies of reactions among main-group gases, the bare electronic energies were off by a mean 2% (0.16 eV) in r²SCAN+rVV10, 8% in RPBE, 5% in rev-vdW-DF2 and 2% in HSE06. Against four of tungsten's fluorides, which also lack spin–orbit coupling, r²SCAN+rVV10 overbound by a mean 7% (0.9 eV). Removal energies haven't been checked against measurements, and aren't etch rates. They can jump by several eV between coverages, with how well the hole heals. Of about 1,600 whose remaining atoms another calculation also reached, a fifth were over 10% lower with the rest in its lowest known form. RPBE's removal energies can be far below the others'. In one test each on Si, TiN and HfO₂, relaxing the slabs in RPBE at its own volume raised them by 1, 5 and 19% (up to 0.65 eV), which closed under a fifth of that difference. A second search, twice as hard and from another seed, ended over 0.05 eV a cell above or below the first in 3 of 78 plain overlayers, and in 33 of 76 rebuilt layers. Those 33 differed by a median 3% of the mean reaction energy (0.04 eV), and four by over 10%. On the same structures and one k-point, VASP differed from our DFT code by a mean 0.7% in both 173 reaction energies (0.01 eV) and 100 removal energies (0.03 eV). Lower structures can still have been missed. A rebuilt layer's shift of levels depends on the structure that its search ended in, which all the methods share. In 76 such layers a second search moved it by a mean 22% (0.24 eV) in r²SCAN+rVV10, and by up to 2 eV, with a change of sign. It moved 78 plain overlayers' shifts by a mean 4%, and seven of those by 0.05 to 0.5 eV. We relaxed six structures on this face again in r²SCAN+rVV10, on a slab with two more free layers. That raised their mean reaction energies by 1 to 5% (0.05 to 0.13 eV), and moved their changes of the work function by at most 4%.", "lowest_structure_in_r²SCAN+rVV10": "Back bonds broken in the cell: 5. Added atoms that lie beneath a neighbour: 3. Atoms other than H, N, O, S and halogens that lie over 1.2 Å from the starting places that they best match: 1 Ti (up to 6.7 Å; 1 lifted by over 1.5 Å, and at most 4.8). DFT also reached a lower structure, which doesn't count, as TiI₄ had come off it. The lowest that doesn't count lies 0.61 eV a cell below this one (7% of the first reaction's size).", "reaction_energies_eV (negative is downhill)": [{"reaction": "1/2 I₂(g) → I(surface)", "mean_from_the_starting_surface": {"r²SCAN+rVV10": -1.03, "RPBE": -0.42, "rev-vdW-DF2": -0.84}, "methods_on_its_sign": "they agree", "mean_from_6_to_8_in_the_cell": {"r²SCAN+rVV10": -0.06, "RPBE": 0.04, "rev-vdW-DF2": 0.23}}, {"reaction": "I(g) → I(surface)", "mean_from_the_starting_surface": {"r²SCAN+rVV10": -2.07, "RPBE": -1.42, "rev-vdW-DF2": -1.96}, "methods_on_its_sign": "they agree"}, {"reaction": "HI(g) → I(surface) + 1/2 H₂(g)", "mean_from_the_starting_surface": {"r²SCAN+rVV10": -0.98, "RPBE": -0.39, "rev-vdW-DF2": -0.83}, "methods_on_its_sign": "they agree"}], "taking_off_an_atom": {"about": "The energy to take one atom of the surface into the gas, alone or with ligands from within 5 Å. PET-MAD-S ranked up to 12 unlike atoms that have enough within that reach, mostly with only their own and the nearest others, and DFT relaxed what the easiest of those left behind. That had no further search, so each value is an upper bound on its reaction's energy in this cell. A lone atom was taken from a modified site. Bonds and moves are net changes, since a like atom can drop into the hole. Only these products were tried.", "from_this_surface": [{"leaves_as": "TiI₃(g)", "its_unpaired_electrons_in_r²SCAN+rVV10": 1, "energy_eV": {"r²SCAN+rVV10": 1.97, "RPBE": 0.72, "rev-vdW-DF2": 2.08}, "methods_on_the_sign": "they agree", "bonds_cut": {"Ti–I": 3}, "its_ligands": "It had 3 of its 3 ligands already.", "atoms_tried": 1, "largest_move_of_the_rest_Å": 0.13, "with_the_rest_in_its_lowest_known_form": {"about": "Another calculation reached a lower structure of the remaining atoms, by taking TiI off the surface with added I (6 in the cell). Getting there from this one may take several hops, which weren't calculated.", "energy_eV": {"r²SCAN+rVV10": 1.86, "RPBE": 0.48, "rev-vdW-DF2": 1.89}}}, {"leaves_as": "TiI₄(g)", "its_unpaired_electrons_in_r²SCAN+rVV10": 0, "energy_eV": {"r²SCAN+rVV10": -0.02, "RPBE": -1.96, "rev-vdW-DF2": 0.0}, "methods_on_the_sign": "too near zero to tell", "bonds_cut": {"Ti–I": 3}, "net_bonds_gained_by_the_rest": {"Ti–I": -1}, "its_ligands": "It had 4 of its 4 ligands already.", "atoms_tried": 1, "largest_move_of_the_rest_Å": 2.53}], "from_the_starting_surface": [{"leaves_as": "Ti(g)", "its_unpaired_electrons_in_r²SCAN+rVV10": 4, "energy_eV": {"r²SCAN+rVV10": 8.52, "RPBE": 8.07, "rev-vdW-DF2": 9.17}, "methods_on_the_sign": "they agree", "bonds_cut": {"Ti–N": 5}, "atoms_tried": 1, "largest_move_of_the_rest_Å": 0.13}]}, "the_modified_layer": {"about": "All in r²SCAN+rVV10, as means over each group. For the surface's own atoms, two numbers are the values before and after the modification. Bonds are judged by distance. A back bond joins two of the starting surface's atoms, other than H and terminal groups, and counts as broken once it's 25% longer or another atom has gone into it. ICOHP (more negative for a stronger covalent bond, and not a bond energy) and the bond order ICOBI come from our DFT code's own, still provisional projection, and compare only between bonds of the same elements. Bader's charges are left out where their basins are in doubt. Löwdin's depend on the projection, and show only trends.", "added_atoms": [{"atoms": "5 I, bonded to 1 Ti", "height_over_those_Å": 1.77, "Bader_charge_e": -0.38, "Löwdin_charge_e": -0.13, "I–Ti": {"length_Å": 2.615, "range_Å": [2.59, 2.66], "ICOHP_eV": -3.57, "ICOBI": 1.02}}, {"atoms": "2 I, bonded to 2 Ti, with at least one of those over 0.6 Å above it", "height_over_those_Å": 0.42, "Bader_charge_e": -0.43, "Löwdin_charge_e": -0.1, "I–Ti": {"length_Å": 2.838, "range_Å": [2.77, 2.91], "ICOHP_eV": -2.25, "ICOBI": 0.5}}, {"atoms": "1 I, bonded to 3 Ti, with at least one of those over 0.6 Å above it", "height_over_those_Å": 1.1, "Bader_charge_e": -0.53, "Löwdin_charge_e": -0.2, "I–Ti": {"length_Å": 3.054, "range_Å": [3.01, 3.09], "ICOHP_eV": -1.45, "ICOBI": 0.34}}], "lowest_and_highest_added_atom_over_the_starting_top_Å": [2.63, 5.93], "mean_distance_to_the_nearest_like_added_atom_Å": {"I": 3.64}, "the_surface's_atoms": [{"atoms": "6 Ti, bonded to 1 I of the added atoms", "rise_Å": 0.17, "Bader_charge_e": [1.84, 1.94], "change_of_Löwdin_charge_e": 0.05, "back_bonds_an_atom": {"before": 5.0, "kept": 5.0}, "kept_back_bonds": {"to": "N", "length_Å": [2.092, 2.113], "ICOHP_eV": [-3.52, -3.36], "ICOBI": [0.578, 0.548]}}, {"atoms": "1 lifted Ti, bonded to 6 I of the added atoms", "rise_Å": 4.82, "Bader_charge_e": [1.84, 1.69], "change_of_Löwdin_charge_e": -0.23, "back_bonds_an_atom": {"before": 5.0, "kept": 0.0, "broken": 5.0}}], "broken_back_bonds_in_the_cell": 5}, "levels_eV": {"work_function_before_and_after": {"r²SCAN+rVV10": [2.8, 5.67], "RPBE": [2.63, 5.39], "rev-vdW-DF2": [3.19, 5.62]}, "its_change": {"r²SCAN+rVV10": 2.87, "RPBE": 2.76, "rev-vdW-DF2": 2.44}}, "other_structures": {"others_that_r²SCAN+rVV10_relaxed_to_within_0.01_to_0.2_eV_a_cell": 3, "some_with_other_sites_or_bonds (which needn't be the next lowest)": [{"r²SCAN+rVV10_energy_above_this_one_eV_a_cell": 4.29, "added_atoms": "8 I bonded to 1 Ti. Broken bonds of the surface's own: 0."}]}, "structure": {"about": "Relaxed in r²SCAN+rVV10, in Cartesian Å, and without its 32 deepest atoms.", "cell": [[8.449, 0.0, 0.0], [0.0, 8.449, 0.0], [0.0, 0.0, 26.0]], "added": ["I 2.49 8.17 14.32", "I 3.54 4.32 14.22", "I 6.34 7.10 14.20", "I 1.95 6.07 11.14", "I 4.58 0.24 11.13", "I 1.95 2.62 11.13", "I 7.97 0.15 11.04", "I 5.64 4.96 11.02"], "others": ["Ti 4.09 6.56 13.04", "Ti 2.10 2.17 8.51", "Ti 8.35 0.08 8.44", "Ti 4.28 0.06 8.38", "Ti 2.12 6.32 8.38", "Ti 6.33 6.32 8.37", "Ti 4.33 4.16 8.33", "N 8.43 6.32 8.32", "N 2.10 0.01 8.32", "N 4.22 6.35 8.30", "N 4.12 2.13 8.28", "N 2.12 4.23 8.27", "N 0.11 2.13 8.24", "Ti 8.38 4.17 8.24", "N 6.31 8.32 8.23", "N 6.37 4.29 8.18", "Ti 4.26 2.09 6.29", "Ti 6.34 0.05 6.29", "N 4.23 4.22 6.28", "N 4.22 0.00 6.27", "Ti 8.42 2.08 6.27", "N 2.11 6.34 6.27", "Ti 2.10 0.02 6.27", "N 8.44 0.00 6.27", "N 0.00 4.22 6.26", "N 6.33 6.34 6.26", "Ti 4.22 6.36 6.25", "Ti 0.00 6.37 6.24", "Ti 6.32 4.16 6.23", "Ti 2.14 4.21 6.23", "N 2.12 2.11 6.23", "N 6.33 2.10 6.15"]}, "run_times": ["r²SCAN+rVV10 relaxation of the starting surface in our DFT code, with other functionals' single points (64 atoms): 906 s on 16 vCPUs (AMD EPYC).", "r²SCAN+rVV10 relaxations of a gas in our DFT code, with other functionals' single points, 7 runs (1 to 5 atoms): 29 to 745 s each on 8 vCPUs (AMD EPYC).", "relaxations with the treatment undone, on the learned potential PET-MAD-S (1.6): 19 s on 32 vCPUs (Intel Xeon).", "r²SCAN+rVV10 relaxations of the surfaces that products leave behind, in our DFT code, with other functionals' single points, 2 runs (63 to 67 atoms): 399 to 1,738 s each on 32 vCPUs (AMD EPYC, Intel Xeon).", "basin hopping on the learned potentials PET-MAD-XS and PET-MAD-S (1.6), 3 runs (72 atoms): 525 to 2,007 s each on 16 vCPUs (AMD EPYC, Intel Xeon).", "random changes to structures, with no calculation, 3 runs: 5 to 6 s each on 4 vCPUs (AMD EPYC, Intel Xeon).", "relaxations with a learned potential, and not DFT, 9 runs (72 atoms): 1 to 34 s each on one shared H100.", "r²SCAN+rVV10 relaxations of a coverage's candidates in our DFT code, with other functionals' single points, 4 runs (72 atoms): 2,255 to 4,007 s each on 32 vCPUs (AMD EPYC 9755, Intel Xeon)."]}